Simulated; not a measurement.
{"formula": "Sc3RuRh2Si3", "space_group": "Amm2", "property": "plasma frequency and Fermi velocity", "method": {"name": "r²SCAN", "program": "The DFT code and BoltzTraP2 26.3.1", "known_error": "In our tests on 28 metals, its plasma frequencies missed the measured ones by 13% in the median and were mostly too high, most of all in the magnets Fe and FeSn, at 1.7 and 2.6 times the measured."}, "notes": ["BoltzTraP2 interpolated the bands from 248 irreducible k-points. The sums over the Fermi surface are at 300 K, without spin–orbit coupling. The plasma frequency is Drude's, unscreened. All electrons are taken to have one mean free path λ, which isn't calculated. Correlations that make electrons heavier are left out."], "caution": "Some of these results are doubtful; see the notes after them.", "values": {"plasma_frequency_eV": 4.5, "rms_fermi_velocity_1e5_m_per_s": 5.86, "resistivity_times_mean_free_path_1e-16_ohm_m2": 14.9, "lowest_plasma_frequency_eV": 1.63, "highest_plasma_frequency_eV": 7.41, "resistivity_times_mean_free_path_along_best_axis_1e-16_ohm_m2": 5.73, "resistivity_times_mean_free_path_along_worst_axis_1e-16_ohm_m2": 83.0}, "structure": {"cell": {"a": 3.654, "b": 11.504, "c": 6.687}, "sites": [["Sc", "2a", 0, 0, 0], ["Sc", "4d", 0, 0.2059, 0.3763], ["Ru", "2b", 0.5, 0, 0.3407], ["Rh", "4e", 0.5, 0.1229, 0.7078], ["Si", "2a", 0, 0, 0.5842], ["Si", "4e", 0.5, 0.1666, 0.0847]], "relaxed_in": "r²SCAN", "starting_structure": "a calculated one from the Open Quantum Materials Database"}, "ground_state": {"method": "r²SCAN", "program": "dft", "energy_above_hull_meV_per_atom": 29, "magnetic_order": "none"}, "notes_on_the_results": {"notes": ["The plasma frequency is 7.41 eV along a, 1.78 along c and 1.63 along b, with a root mean square of 4.50. On their own k-mesh, these sums have 0.35 states per eV and atom at the Fermi level.", "The resistivity times λ is 5.73 × 10⁻¹⁶ Ω m² along a, 67.3 along c and 83.0 along b, with a harmonic mean of 14.9.", "Its free electrons move almost only along one direction. Such a metal often opens a gap by a Peierls distortion, which needs a larger cell or less symmetry than the relaxation allows."]}, "run_times": {"this_property": ["r²SCAN single point with band energies (9 atoms, 324 k-points, bands at 102 k-points): 28 s on 4 vCPUs (AMD EPYC).", "r²SCAN single point with band energies, 2 runs (9 atoms, 324 k-points): 15 s (bands at 248 k-points) and 16 s (bands at 320 k-points) on 16 vCPUs (AMD EPYC).", "BoltzTraP2, band interpolation and Boltzmann transport, 2 runs (9 atoms, 6 bands): 3 s (102 irreducible k-points) and 3 s (248 irreducible k-points) on 4 vCPUs (AMD EPYC).", "Together these used 11 vCPU-minutes."]}}